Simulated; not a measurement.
{"formula": "Mg6ZnBi", "space_group": "Amm2", "property": "optical response and colour of a metal", "method": {"name": "r²SCAN", "program": "dft", "known_error": "In our tests on 21 metals, its reflectance near 633 nm missed the measured one by 4 percentage points in the median, but by 19 to 28 in copper, TiN and AuAl₂, and in an earlier test by 38 in VN."}, "notes": ["The spectrum is that of independent particles, without local fields or spin–orbit coupling. The free electrons' damping isn't calculated, but taken as 0.1 eV. The transitions between bands are smeared by 0.1 eV, and their lifetimes, which would smooth peaks and dips, are left out.", "A reflectance is a flat surface's at normal incidence, and the colour is that of its mirror reflection in daylight. They and ε are means over polarisations. The film is free-standing and has that mean ε, and the sunlight is AM1.5G. The sphere is far smaller than the wavelength, and a value for a range is a mean over photon energy.", "The lowest plasmon is taken as the first energy at which ε₁ rises through zero with an ε₂ under 2, or under 5 if that zero is sharp. The strongest peak of energy loss can lie far higher. Over 8 eV ε₁ often grazes zero, so the plasmon can be many eV wide, and another zero could have counted. Its energy hasn't been tested against measurement."], "caution": "The crystal's structure or ground state is in some doubt; see the notes after the results.", "values": {"unscreened_plasma_energy_of_free_electrons_eV": 4.99, "least_unscreened_plasma_energy_over_polarisations_eV": 4.26, "polarisation_of_plasmon_and_onset": "along a", "lowest_plasmon_eV": 11.44, "interband_onset_eV": null, "reflectance_percent": {"450 nm": 81, "550 nm": 81, "633 nm": 77, "650 nm": 77}, "permittivity_at_633_nm": {"ε1": -25, "ε2": 29}, "interband_ε2": {"0.5 eV": 129, "0.75 eV": 106, "1 eV": 78, "1.25 eV": 55, "1.5 eV": 40, "2 eV": 28, "3 eV": 7.3, "5 eV": 1.5}, "plasmonic_quality_−ε1/ε2_at_633_nm": 0.85, "colour_CIELAB": {"L*": 92, "a*": -2, "b*": -1, "C*": 2}, "sunlight_absorbed_by_an_opaque_piece_percent": 20, "daylight_through_a_10_nm_film_percent": 14, "width_of_hyperbolic_range_eV": 0.0, "absorption_of_a_small_sphere_in_water_um2_per_um3": {"400 to 700 nm": 7.6, "700 to 1350 nm": 2.2}, "mean_interband_ε2_from_800_to_2500_nm": 79}, "structure": {"cell": {"a": 5.169, "b": 6.206, "c": 11.138}, "sites": [["Mg", "2a", 0, 0, 0], ["Mg", "2b", 0.5, 0, 0.1668], ["Mg", "4d", 0, 0.2466, 0.2494], ["Mg", "4e", 0.5, 0.2439, 0.4226], ["Zn", "2a", 0, 0, 0.4655], ["Bi", "2b", 0.5, 0, 0.6707]], "relaxed_in": "r²SCAN", "starting_structure": "a calculated one from the Alexandria database"}, "ground_state": {"method": "r²SCAN", "program": "dft", "energy_above_hull_meV_per_atom": 119, "magnetic_order": "none"}, "notes_on_the_results": {"notes": ["The free electrons' plasma energy is 4.99 eV (5.5 along a, 4.3 along b and 5.1 along c). The plasmon is given for light polarised along a, where the crystal conducts best. With the transitions between bands, the lowest plasmon lies at 11.44 eV, where that polarisation's ε₁ rises through zero and ε₂, with the free electrons' part, is 0.20.", "For light polarised along a, the ε₂ of the transitions between bands is already over 1 at 0.3 eV, the lowest energy that is looked at, so no onset is given. A clear window, in which it stays under 1 just above the plasmon, is looked for only where the plasmon lies under 5 eV.", "At 633 nm, depending on the polarisation, it reflects 80% along a, 75% along b and 76% along c, a contrast of 5 points.", "The absorption of a small sphere of it in water has no strong, clear peak between 0.5 and 5 eV, but rises to 149 μm² per μm³ by 5 eV. The sphere's plasmon needs ε₁ near −3.5 and a small ε₂.", "From 0.44 eV to 0.85 eV, ε₁ is negative for one polarisation and positive for another. But to count as hyperbolic it has to be larger in size than ε₂ in both, and no such range is 0.05 eV wide. Within that stretch it comes nearest at 0.57 eV, where ε is −90 + 184i along a, 19 + 104i along b and −16 + 130i along c.", "The remaining notes are on the crystal's structure and ground state.", "Learned potentials relaxed some other structures of this formula and put them higher, and DFT didn't calculate them, so one may still be lower."]}, "run_times": {"this_property": ["r²SCAN single point with independent-particle optics (8 atoms, 336 k-points, 168-point k-mesh for the optics, 98 bands, k·p interpolation between the k-points): 92 s on 4 vCPUs (AMD EPYC)."]}}